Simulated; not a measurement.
{"material": "amorphous In₄₃Zn₂₈Ga₂₀Hf₉ oxide", "family": "amorphous oxide semiconductors", "design": {"base": "In", "second": "Hf", "second_percent": 9, "third": "Zn", "third_percent": 28, "fourth": "Ga", "fourth_percent": 20}, "nominal_atomic_percent": {"Ga": 8.32, "Hf": 3.74, "In": 17.88, "O": 58.42, "Zn": 11.64}, "method": "One cell of this glass, which learned potentials quenched from the melt and DFT then relaxed. One cell's values scatter about the glass's. Springs kept the hot anions from pairing. So fast a quench leaves more disorder than a real glass has, and the composition may really crystallise or unmix. VASP then calculated the cells in r²SCAN+rVV10 at one k-point, without spin. A cell counts as relaxed if no force is over 0.15 eV/Å. A learned potential proposes how the ions follow a strain or a field, and directions in which it slides are pinned. That can leave one cell's modulus a fifth too high. The moduli are Voigt's averages, an upper bound. Neighbours are counted within 1.32 times the cation's usual distance to its three nearest anions, and their means are over the cations. The mean bond length averages each kind of bond's median. The formation energy is from the elements' crystals and molecules, whose runs had their own cutoff and k-meshes, with no correction. The electrons' responses are plain r²SCAN's. The spectrum is of independent electrons on a finer mesh, with the empty bands raised by HSE06's shift. Tauc's line is fitted where α is 30,000 to 200,000 per cm, and no gap is given where it ends well below the cells' lowest transitions. The index is at 633 nm, from ε∞ in a finite field, with that spectrum's dispersion.", "check_against_measurements": {"summary": "Against measurements on dense films and bulk glasses of oxides and oxynitrides, this method's mean error, and its root-mean-square error in a change, were: density 1% low and 5% (45 cases); Young's modulus 18% low and 21% (29 cases); index 1% high and 3% (34 cases); dielectric constant κ 3% low and 37% (76 cases); Tauc gap 13% low and 23% (31 cases, and 1 with no value). Over amorphous materials of all sorts, they were 1% high and 2% for 50 bond lengths, and 1% high and 13% for 53 coordination numbers. No formation energy or thermal conductivity was compared.", "properties": {"density": {"bar": "met", "least_change_taken_as_resolved": "12%"}, "Young's modulus": {"bar": "missed, with an error in a change of 21% (23% among films), against a bar of 11% and 64% for predicting no change", "least_change_taken_as_resolved": "26%"}, "refractive index": {"bar": "missed, with an error in a change of 4.1% among films, against a bar of 3.5% and 19% for predicting no change", "least_change_taken_as_resolved": "7%"}, "dielectric constant κ": {"bar": "missed, with an error in a change of 37% (45% among films), against a bar of 15% and 90% for predicting no change", "least_change_taken_as_resolved": "57%"}, "mean bond length": {"bar": "missed, with an error in a change of 2.7% among films, against a bar of 2% and 22% for predicting no change", "least_change_taken_as_resolved": "4%"}, "mean coordination number": {"bar": "missed, with an error in a change of 13% (15% among films), against a bar of 10% and 69% for predicting no change", "least_change_taken_as_resolved": "17%"}}}, "atoms_in_the_cell": {"Ga": 8, "Hf": 4, "In": 18, "O": 59, "Zn": 12}, "density_g_per_cm3": 6.448, "youngs_modulus_gpa": 108.566, "mean_coordination": 5.071, "mean_bond_length_angstrom": 2.06, "formation_energy_ev_per_atom": -1.983, "bulk_modulus_gpa": 104.71, "shear_modulus_gpa": 40.9, "failures": [], "structure_from_the_learned_potential": {"cubic_cell_side_angstrom": 10.963, "positions_angstrom": {"Ga": [[5.93, 9.965, 1.72], [10.664, 2.138, 3.879], [10.151, 9.673, 8.805], [3.093, 2.983, 8.577], [9.582, 4.752, 3.153], [3.448, 0.597, 10.43], [1.988, 9.012, 10.435], [0.047, 4.351, 8.542]], "Hf": [[2.878, 1.082, 5.395], [8.035, 4.355, 6.042], [7.143, 1.858, 3.712], [7.615, 5.466, 0.383]], "In": [[5.194, 8.428, 9.846], [0.314, 7.236, 7.462], [2.346, 4.055, 3.105], [8.567, 2.697, 8.991], [5.956, 4.952, 8.804], [2.831, 6.798, 5.342], [8.051, 7.52, 3.479], [3.192, 7.029, 1.51], [1.096, 3.047, 0.352], [5.76, 2.397, 0.25], [0.337, 7.741, 3.554], [1.34, 0.447, 2.167], [5.895, 7.416, 6.206], [0.045, 6.356, 0.419], [5.736, 4.887, 3.146], [4.512, 3.966, 5.83], [5.636, 1.419, 7.471], [3.416, 9.404, 7.302]], "O": [[1.321, 3.237, 7.762], [10.423, 3.27, 9.902], [0.765, 5.906, 9.317], [9.446, 8.133, 7.963], [7.325, 0.797, 5.423], [3.544, 9.936, 9.455], [8.55, 5.609, 4.484], [8.774, 4.22, 1.51], [8.115, 4.726, 9.365], [3.85, 4.708, 8.532], [2.378, 7.633, 3.369], [4.684, 0.092, 6.161], [10.351, 5.136, 6.994], [0.852, 8.91, 8.996], [2.501, 2.295, 1.927], [6.552, 3.69, 4.734], [4.72, 1.843, 9.373], [6.466, 9.698, 10.848], [10.841, 2.061, 1.716], [6.548, 6.795, 9.841], [10.136, 6.419, 2.417], [3.88, 5.287, 2.395], [7.438, 0.872, 8.294], [3.7, 2.373, 6.924], [5.326, 8.561, 7.809], [4.726, 0.655, 0.866], [2.013, 10.643, 0.414], [9.266, 10.043, 10.353], [7.21, 5.968, 7.102], [9.037, 6.911, 10.816], [4.027, 8.55, 5.391], [1.456, 4.948, 1.1], [6.912, 6.257, 2.134], [5.922, 2.867, 2.328], [0.73, 7.088, 5.456], [8.243, 0.954, 2.375], [0.266, 4.017, 3.754], [9.643, 8.802, 3.901], [2.06, 10.931, 6.847], [2.294, 2.038, 9.96], [1.002, 2.061, 5.34], [4.955, 5.883, 5.103], [6.244, 3.509, 7.251], [3.852, 2.604, 4.284], [2.853, 0.003, 3.659], [3.4, 7.44, 10.401], [7.662, 9.148, 2.101], [5.914, 4.413, 10.888], [2.52, 4.735, 5.208], [10.154, 0.261, 7.779], [5.775, 0.154, 3.248], [10.834, 0.293, 3.616], [2.546, 7.359, 7.443], [7.756, 1.896, 10.744], [6.911, 8.54, 4.887], [8.961, 2.907, 4.16], [4.551, 8.72, 1.93], [1.26, 7.979, 0.897], [9.003, 2.833, 6.964]], "Zn": [[3.676, 9.2, 3.59], [4.234, 1.461, 2.671], [8.693, 0.796, 6.706], [9.146, 10.379, 3.01], [0.683, 1.337, 7.294], [8.283, 6.792, 8.677], [7.625, 0.038, 10.009], [9.03, 2.271, 1.185], [2.746, 6.216, 9.011], [0.765, 4.147, 5.841], [8.363, 8.672, 0.376], [6.061, 10.229, 5.027]]}}, "structure_relaxed_by_dft": {"cubic_cell_side_angstrom": 10.927, "positions_angstrom": {"Ga": [[5.906, 9.934, 1.706], [10.624, 2.133, 3.862], [10.125, 9.656, 8.784], [3.073, 2.977, 8.525], [9.557, 4.763, 3.141], [3.449, 0.599, 10.379], [1.987, 8.982, 10.392], [10.904, 4.329, 8.5]], "Hf": [[2.859, 1.07, 5.366], [8.077, 4.341, 6.055], [7.102, 1.87, 3.731], [7.591, 5.457, 0.369]], "In": [[5.167, 8.385, 9.831], [0.296, 7.22, 7.423], [2.36, 4.028, 3.116], [8.515, 2.661, 8.975], [5.944, 4.932, 8.764], [2.83, 6.76, 5.316], [8.038, 7.502, 3.485], [3.15, 6.961, 1.488], [1.098, 3.059, 0.349], [5.743, 2.39, 0.262], [0.336, 7.749, 3.553], [1.332, 0.444, 2.146], [5.877, 7.39, 6.196], [0.028, 6.353, 0.404], [5.742, 4.892, 3.152], [4.528, 3.95, 5.823], [5.64, 1.39, 7.427], [3.395, 9.375, 7.272]], "O": [[1.295, 3.26, 7.715], [10.386, 3.219, 9.879], [0.72, 5.892, 9.248], [9.397, 8.133, 7.92], [7.219, 0.832, 5.471], [3.544, 9.892, 9.42], [8.506, 5.598, 4.471], [8.763, 4.22, 1.498], [8.119, 4.702, 9.337], [3.846, 4.699, 8.449], [2.367, 7.583, 3.349], [4.634, 0.069, 6.147], [10.217, 5.108, 6.942], [0.86, 8.868, 8.939], [2.508, 2.298, 1.9], [6.537, 3.694, 4.746], [4.719, 1.833, 9.338], [6.475, 9.629, 10.808], [10.82, 2.079, 1.734], [6.523, 6.765, 9.807], [10.085, 6.446, 2.404], [3.883, 5.252, 2.389], [7.423, 0.837, 8.283], [3.693, 2.354, 6.887], [5.305, 8.528, 7.792], [4.732, 0.628, 0.861], [2.003, 10.622, 0.395], [9.287, 10.028, 10.364], [7.182, 5.941, 7.084], [9.0, 6.898, 10.751], [4.016, 8.519, 5.357], [1.473, 4.976, 1.073], [6.899, 6.257, 2.117], [5.923, 2.87, 2.326], [0.714, 7.005, 5.429], [8.227, 0.976, 2.407], [0.276, 4.032, 3.734], [9.612, 8.784, 3.97], [2.033, 10.908, 6.843], [2.28, 2.043, 9.915], [1.009, 2.061, 5.305], [4.938, 5.869, 5.081], [6.281, 3.468, 7.255], [3.853, 2.581, 4.269], [2.842, 10.921, 3.627], [3.368, 7.39, 10.357], [7.645, 9.13, 2.119], [5.894, 4.398, 10.84], [2.524, 4.701, 5.206], [10.127, 0.259, 7.742], [5.766, 0.16, 3.243], [10.803, 0.276, 3.6], [2.536, 7.333, 7.398], [7.723, 1.868, 10.73], [6.897, 8.517, 4.886], [8.929, 2.913, 4.194], [4.525, 8.674, 1.876], [1.232, 7.974, 0.894], [9.023, 2.787, 6.962]], "Zn": [[3.665, 9.153, 3.552], [4.22, 1.44, 2.655], [8.659, 0.777, 6.677], [9.101, 10.343, 3.034], [0.67, 1.361, 7.277], [8.241, 6.803, 8.645], [7.617, 0.013, 9.991], [9.009, 2.26, 1.181], [2.715, 6.181, 8.958], [0.748, 4.155, 5.81], [8.343, 8.647, 0.391], [6.012, 10.184, 5.008]]}}, "run_times": ["melt and quench on the learned potential PET-MAD-S 1.6 (with VASP's single points, to correct its pressure), 6 runs (98 to 101 atoms): 1,929 to 4,339 s each on 16 vCPUs (AMD EPYC, Intel Xeon).", "r²SCAN+rVV10 relaxation in VASP, 6 runs (98 to 101 atoms): 1,553 to 6,136 s each on 16 vCPUs (AMD EPYC, Intel Xeon).", "r²SCAN response to a field in VASP, 4 runs (98 to 101 atoms): 2,438 to 3,376 s each on 16 vCPUs (AMD EPYC).", "r²SCAN+rVV10 force constants in VASP, 4 runs (98 to 101 atoms): 1,556 to 5,019 s each on 16 vCPUs (AMD EPYC, Intel Xeon).", "r²SCAN+rVV10 elastic constants in VASP, 6 runs (98 to 101 atoms): 2,725 to 13,957 s each on 16 vCPUs (AMD EPYC, Intel Xeon).", "HSE06 levels in VASP, 4 runs (98 to 101 atoms): 193 to 481 s each on 16 vCPUs (AMD EPYC, Intel Xeon).", "r²SCAN optical spectrum in VASP, 4 runs (98 to 101 atoms): 1,293 to 3,803 s each on 16 vCPUs (AMD EPYC, Intel Xeon)."]}